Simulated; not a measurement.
{"formula": "CaMg3In2", "space_group": "C2/m", "property": "orbital make-up of the electronic states", "method": {"name": "r²SCAN, with Löwdin's projections of the states", "program": "our DFT code", "known_error": "In our tests on 61 crystals, our DFT code and VASP agreed within 0.05 eV on a centre and 1 point on a share nine times in ten, but another choice of orbitals often changes a share by 10 to 60% of itself, and typically moves a centre by 0.1 eV, or by 0.3 for an early metal's d and 0.7 for a metal's p."}, "notes": ["Our DFT code projects the states on free atoms' orbitals, made orthogonal by Löwdin's method, and our own script averages over energy, so counts and shares are approximate.", "A shell's centre is the mean energy of the middle 80% of its filled states, over all its element's atoms, and its marks are the means around their 10% and 90% points. Its count includes its share of the bonds, so a formally empty shell has one too.", "Energies are from the Fermi level, and states are counted down to −17 eV. A shell may have gaps between its marks, so its centre is a mean and needn't be a level. Weight in a distant band can pull a mark far out, and the centre too.", "Densities of states are of both spins, and are converged to about 5%, except beside narrow peaks and in dips. Those at the Fermi level are averaged over about 0.1 eV, so beside a steep edge they take in its tail.", "The rest of the states lies in shells that aren't named, such as most elements' outer s, or in no orbital, as between the atoms. Most metals' empty p shells aren't projected on, so their neighbours' counts and shares take in part of that weight.", "The empty d shell of Ca is projected on for the shares, and not for the counts.", "The d shell of Ca is wide enough to take in part of the neighbours' states, so its weight at the Fermi level can be too high.", "These states are calculated without spin–orbit coupling, which would split In 5p."], "values": {"filled_shells": {"In 5s": {"electrons_per_atom": 1.6, "centre_eV": -5.53, "lower_mark_eV": -7.3, "upper_mark_eV": -2.0}, "In 5p": {"electrons_per_atom": 3.4, "centre_eV": -1.96, "lower_mark_eV": -4.6, "upper_mark_eV": -0.4}}, "states_at_the_fermi_level_per_eV_per_atom": 0.36, "mean_states_per_eV_per_atom_in_ranges_from_the_fermi_level": {"−1.5 to 0 eV": 0.47, "−0.3 to 0 eV": 0.4, "0 to 0.3 eV": 0.3, "0 to 1.5 eV": 0.37}, "shares_at_the_fermi_level_percent": {"In 5p": 58, "Ca 3d": 18, "In 5s": 4, "the rest": 20}, "states_at_the_fermi_level_per_eV_per_atom_of_its_element": {"Ca 3d": 0.39, "In 5s": 0.046, "In 5p": 0.64}}, "structure": {"cell": {"a": 17.447, "b": 4.753, "c": 7.754, "beta": 110.15}, "sites": [["Ca", "4i", 0.1166, 0, 0.1772], ["Mg", "4i", 0.072, 0, 0.697], ["Mg", "4i", 0.3048, 0, 0.0871], ["Mg", "4i", 0.372, 0, 0.5024], ["In", "4i", 0.2371, 0, 0.672], ["In", "4i", 0.4815, 0, 0.169]], "relaxed_in": "r²SCAN", "starting_structure": "a calculated one from the Alexandria database"}, "ground_state": {"method": "r²SCAN", "program": "our DFT code", "energy_above_hull_meV_per_atom": 31, "magnetic_order": "none"}, "notes_on_the_results": {"notes": ["Within 1.5 eV of the Fermi level the density of states, per eV and atom and averaged over about 0.1 eV, is highest (0.57) at −0.75 eV. Within 1.5 eV of the Fermi level it is lowest (0.25) at +0.35 eV."]}, "run_times": {"this_property": ["Our DFT code, r²SCAN single point with density of states, 2 runs (12 atoms, 320 k-points, 2,025-point k-mesh for the density of states): 61 to 78 s each on 16 vCPUs (AMD EPYC).", "Of these, the runs added for the analysis of the shells (methods run: r²SCAN) used 16 vCPU-minutes.", "Of these, the runs added for the analysis of the Fermi level (methods run: r²SCAN) used 21 vCPU-minutes.", "A calculation may also rest on runs that weren't added for it."]}}